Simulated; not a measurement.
{"material": "amorphous SiO₂/largely crystalline HfO₂ with an oxide layer of Th, at 10.9×10¹⁴ cations/cm²", "family": "thinner and thicker dipole layers between amorphous silica and largely crystalline hafnia", "design": {"dopant": "Th", "codopant": null, "share": 50, "cations": 12}, "added_cations_1e14_per_cm2": {"Th": 10.88}, "method": "Learned potentials made this structure. NEP89 quenched the two films, and PET-MAD relaxed them, and then, with every mass set to 25 u, melted the middle of the stack at 5000 K, held it at 3200 K for 4.5 ps, cooled it to 1400 K in 9 ps and then to 100 K, and relaxed it. r²SCAN in our DFT code at 500 eV (PAW, Γ point, dipole correction) then relaxed it for up to 12 steps, towards 0.12 eV/Å. Atoms tagged 0 stayed where the potentials put them, and those tagged 2 moved as one body. The undoped stacks' and crystalline oxides' values were calculated beforehand in our DFT code, with the same PAW files. A threshold shift is the vacuum step of a blank, which is the same stack with a layer of HfO₂, less this stack's. The blank's layer has as many cations as this one. What HSE06 adds to the blank is taken from a blank with eight. No cell was tested for whether bonds still join the silica to the hafnia.", "check_against_measurements": {"summary": "At these doses this method failed its check, on La, Al and Y. With 4 cations their shifts from the blank were 0.165 V off (root mean square), where predicting no shift gives 0.166, and with 12 they were 0.37 V off, against 0.29. From the stack with no layer, which wasn't the check's zero, they were 0.05 and 0.20 V off. At both doses the three came out in the measured order, and differences between them were 0.04 and 0.31 V off, against 0.26 and 0.47 for predicting none. The measured values were interpolated or scaled from other doses. The other elements, and the gap, thickness and energy, are unchecked.", "properties": {}}, "limits": "There is no silicon channel, gate metal or fixed charge, and the layer was put at the interface by hand. The potentials have no explicit long-range electrostatics. PET-MAD's energies favour large dipoles more than r²SCAN's do, so it probably exaggerates differences between layers. The slab's free faces can set its gap. The melt's height is fixed by an assumed volume for each oxide, which the added thickness mostly repeats.", "zero_of_the_shifts": "The blank only adds HfO₂ to HfO₂, which should shift nothing, yet its vacuum step lies 0.41 ± 0.05 V from that of the stack with no layer, for an unknown cause. So the zero of these shifts is unsure by about that much, and those from the blank were mostly more negative than the measured ones.", "cells": 127, "threshold_shift_V": {"mean": -0.515, "standard_error": 0.069}, "added_thickness_angstrom": {"mean": 4.755, "standard_error": 0.019}, "slab_gap_r2SCAN_plus_HSE06_opening_eV": {"mean": 4.977, "standard_error": 0.04}, "energy_per_cation_from_crystalline_oxide_eV": {"mean": 0.618, "standard_error": 0.021}, "single_cells_shifts_V": [0.07, -0.14, -0.2, 1.45, -1.59, 0.78, -0.87, -0.22, -1.47, -1.17, -0.05, -2.09, -0.3, 0.04, -0.85, -0.92, -0.11, -0.4, 0.35, -1.3, 0.08, -0.03, 1.05, -1.28, -0.59, -0.25, -0.56, -0.98, -1.79, -1.53, -0.55, -0.42, -1.21, -1.02, -0.66, -0.84, -2.38, -0.84, -0.57, -0.45, -0.11, -1.61, -0.01, -0.87, -0.83, -1.35, -1.07, -0.98, 0.59, -0.29, -1.27, -1.52, -0.49, 0.12, 0.89, -0.69, -0.49, 0.26, -0.18, 0.2, 0.31, -1.01, -1.17, -1.01, -0.25, -1.23, 0.06, -0.65, -0.42, -1.49, -0.76, -1.62, -0.21, -1.33, -0.6, 0.01, 0.46, -1.1, 0.53, 1.15, -0.58, 0.96, 0.11, 0.22, -0.56, 0.4, -1.45, 0.75, -0.26, -0.5, -1.54, -1.39, -0.37, -2.09, -0.56, -1.32, -1.01, -0.7, -0.32, 0.2, -1.07, -0.66, -0.42, 0.06, -0.92, -0.09, -0.29, 0.46, 1.62, -0.99, -1.62, -0.54, -0.88, -0.29, -0.27, 0.39, -0.81, -2.74, -0.87, 1.05, 0.35, -0.61, -0.32, 0.19, -0.68, -1.35, -0.18], "report": "Means over 127 cells, each ± its standard error. Learned potentials melted, quenched and relaxed them, and r²SCAN relaxed their middles further.\nLeft out: 1 because an atom of the melt reached an outer face.\nThreshold shift from the blank: −0.51 ± 0.07 V. Single cells scatter by 0.78 V, with quartiles of −1.01, −0.55 and −0.02 V.\nThat is a dipole of −0.13 ± 0.02 D for each added cation, counted positive where the hafnia's side is positive.\nFrom the stack with no layer, the shift would be −0.11 ± 0.07 V. At this dose that zero came nearer the measurements, on the three elements that were compared.\nFormal ionic charges on the same atoms, with no electronic screening, would give −0.89 ± 0.42 V from the blank.\nIn 4 of the cells, HSE06 at fixed atoms moves the shift by −0.00 ± 0.02 V. That isn't included.\nNo measured shift was compared for Th.\nTh: effective coordination number 5.9, with Th–O bonds of 2.35 Å. Of its oxygens, 38% also bind Si and 48% Hf. Its depths have a standard deviation of 2.4 Å.\nAgainst the stack with no layer, Si–O–Si bridges change by −4.0 ± 0.2 a cell, and oxygens on just one Si by +8.1 ± 0.4. Against the blank, whose HfO₂ itself opens about two bridges, they change by −1.6 ± 0.2 and +3.3 ± 0.4.\nCells with an O–O bond: 1.\nThickness added to the stack with no layer: +4.75 ± 0.02 Å. The melt was held 4.90 Å taller, by an assumed 45.0 Å³ for each added cation with its oxygen, so this thickness mostly repeats an input.\nGap of the whole slab: 4.98 ± 0.04 eV, against 5.10 in the blank. It is r²SCAN's mean of 3.95 eV, plus the 1.03 eV that HSE06 adds in 4 of the cells.\nIn r²SCAN the highest filled state lies 93% on O, with 23% in the two unmelted outer layers. In r²SCAN the lowest empty state lies 45% on O, 36% on Hf, 15% on Th, with 54% in the two unmelted outer layers. A state's shares are as our DFT code divides it among the atoms, and another division would give other shares.\nEnergy to take in a cation from ThO₂ (space group 225, relaxed in r²SCAN in VASP): +0.62 ± 0.02 eV. It includes what the fast quench leaves in the glass.\nThe blank's layer has as many cations as this one. What HSE06 adds to the blank is taken from a blank with eight. No cell was tested for whether bonds still join the silica to the hafnia.\nr²SCAN's root mean square force on the melted atoms was 0.25 eV/Å before it relaxed them. The largest force left in a cell has a median of 0.11 eV/Å, and is at most 1.64.", "run_times": ["melt and quench of 2 cells with the learned potential PET-MAD, 64 runs (180 atoms): 2,198 to 5,347 s each on 4 vCPUs (AMD EPYC, Intel Xeon).", "r²SCAN relaxation in our DFT code, 127 runs (180 atoms): 214 to 1,680 s each on 16 vCPUs (AMD EPYC, Intel Xeon).", "HSE06 single point in our DFT code, 4 runs (180 atoms): 546 to 1,137 s each on 16 vCPUs (AMD EPYC, Intel Xeon)."]}